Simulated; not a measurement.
{"formula": "Ba2CaAl2P4", "space_group": "C2/m", "property": "refractive index and optical absorption", "method": {"name": "r²SCAN+rVV10 by independent particles, moved to HSE06's gap, without excitons, local fields, phonons or spin–orbit coupling", "program": "dft", "known_error": "In our tests on 54 crystals with direct gaps over 1.2 eV, it missed the refractive index measured below the gap by 3% on average, while Abbe numbers were about a quarter too high, and absorption near the edge was often only half the measured."}, "notes": ["The onsets share the error of HSE06's gap. In our tests on 150 semiconductors to which it gave 1 to 4 eV, HSE06 missed the measured gap by 0.3 eV on average, and was up to about 1 eV too narrow in ionic ones.", "Coordinates of k are in the reciprocal axes of the conventional cell."], "caution": "Some of these results are doubtful; see the notes after them.", "structure": {"cell": {"a": 15.568, "b": 4.015, "c": 7.581, "beta": 109.69}, "sites": [["Ba", "4i", 0.1233, 0, 0.5421], ["Ca", "2a", 0, 0, 0], ["Al", "4i", 0.329, 0, 0.0229], ["P", "4i", 0.2109, 0, 0.1747], ["P", "4i", 0.4723, 0, 0.2469]], "relaxed_in": "r²SCAN+rVV10", "starting_structure": "a calculated one from the Alexandria database"}, "values": {"refractive_index_at_long_wavelengths": 2.88, "electronic_permittivity": 8.31, "refractive_index_at_589_nm": 3.26, "refractive_index_at_589_nm_by_polarisation": {"along b": 3.11, "at 30° from a": 3.26, "at 50° from c": 3.41}, "birefringence_at_long_wavelengths": 0.058, "birefringence_at_589_nm": 0.297, "abbe_number": null, "onset_of_direct_absorption_at_1_per_μm_eV": 1.3, "onset_above_band_gap_eV": 0.29, "onset_of_direct_absorption_at_10_per_μm_eV": 2.46, "direct_absorption_at_589_nm_per_μm": 2.7, "efficiency_of_an_ideal_solar_cell_0.5_μm_thick_by_direct_absorption_percent": 21.6}, "ground_state": {"method": "r²SCAN+rVV10", "program": "dft", "energy_above_hull_meV_per_atom": 6, "magnetic_order": "none"}, "notes_on_the_results": {"notes": ["Every transition is moved up by 0.34 eV, which makes the least direct gap 1.08 eV, as in HSE06. The band gap in HSE06 is 1.01 eV, and without phonons nothing is absorbed between the two.", "The transition across r²SCAN+rVV10's least direct gap, at the zone-boundary point k = (1, 0, 0), is weak: its Kane energy 2|p|²/m is 0.21 eV, as a mean over polarisations. The first transition at that point whose mean Kane energy is 1 eV or more lies 2.03 eV higher.", "Some polarisation reaches 1 per μm at 1.12 eV, and at 2.15 eV all of them do, a spread of 1.03 eV. The first polarisation lies at 11° from c and the last at 43° from c, 54° apart. In between, the strongest absorption falls back to 1.4 per μm, at 1.78 eV.", "Up to 8 eV, the mean ε₂, smoothed, has a peak of 14 at 4.8 eV.", "Light of 589 nm lies above the direct gap, so the index there is the real part of a complex one, which we haven't tested and which can change fast with the wavelength. The mean index rises by 0.2662 from 656 to 486 nm, for an Abbe number of 8.5, which doesn't count, since the crystal absorbs at or near those wavelengths.", "Sunlight (AM1.5G) offers 47.5 mA/cm² above the band gap of 1.01 eV, of which a film 500 nm thick on a mirror, with no reflection at its front, absorbs 32.8 by direct transitions. With only the radiative loss of a perfect absorber with that gap, a film's efficiency would be 21.6%.", "The remaining notes are on the crystal's structure and ground state.", "At its size, the gap in r²SCAN+rVV10 is typically 20 to 40% too narrow, by our tests, and can be under half the real one."]}, "run_times": {"this_property": ["HSE06 single point with band energies (9 atoms, 80 k-points, bands at 4 k-points): 21 s on 16 vCPUs (AMD EPYC).", "r²SCAN+rVV10 single point with independent-particle optics, 2 runs (9 atoms, 160 k-points): 25 s (1 k-point for the optics, 29 empty bands) and 12 min (57 empty bands) on 4 vCPUs (AMD EPYC).", "Together these used 56 vCPU-minutes."]}}